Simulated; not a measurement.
{"formula": "MgFeCoP2", "space_group": "I-4m2", "property": "optical response and colour of a metal", "method": {"name": "r²SCAN", "program": "dft", "known_error": "In our tests on 21 metals, its reflectance near 633 nm missed the measured one by 4 percentage points in the median, but by 19 to 28 in copper, TiN and AuAl₂, and in an earlier test by 38 in VN."}, "notes": ["The spectrum is that of independent particles, without local fields or spin–orbit coupling. The free electrons' damping isn't calculated, but taken as 0.1 eV. The transitions between bands are smeared by 0.1 eV, and their lifetimes, which would smooth peaks and dips, are left out.", "A reflectance is a flat surface's at normal incidence, and the colour is that of its mirror reflection in daylight. They and ε are means over polarisations. The film is free-standing and has that mean ε, and the sunlight is AM1.5G. The sphere is far smaller than the wavelength, and a value for a range is a mean over photon energy. The dip is the lowest clear local minimum from 390 to 750 nm, and its place is only rough.", "The lowest plasmon is taken as the first energy at which ε₁ rises through zero with an ε₂ under 2, or under 5 if that zero is sharp. The strongest peak of energy loss can lie far higher. Over 8 eV ε₁ often grazes zero, so the plasmon can be many eV wide, and another zero could have counted. Its energy hasn't been tested against measurement.", "The remaining notes are on the crystal's structure and ground state.", "r²SCAN puts the magnetic metals Cr, Fe and Co too low in energy beside many of their compounds, so one that has been made can seem unstable, most of all where that element is among its competing phases."], "values": {"unscreened_plasma_energy_of_free_electrons_eV": 3.6, "least_unscreened_plasma_energy_over_polarisations_eV": 3.55, "polarisation_of_plasmon_and_onset": "none, as they are those of the mean ε", "lowest_plasmon_eV": 21.27, "interband_onset_eV": null, "reflectance_percent": {"450 nm": 34, "550 nm": 44, "633 nm": 58, "650 nm": 59}, "permittivity_at_633_nm": {"ε1": -4.8, "ε2": 19}, "dip_in_reflectance": {"wavelength_nm": 460, "reflectance_percent": 34}, "interband_ε2": {"0.5 eV": 12, "0.75 eV": 26, "1 eV": 33, "1.25 eV": 21, "1.5 eV": 19, "2 eV": 17, "3 eV": 8.9, "5 eV": 9.3}, "plasmonic_quality_−ε1/ε2_at_633_nm": 0.25, "colour_CIELAB": {"L*": 73, "a*": 6, "b*": 13, "C*": 15}, "sunlight_absorbed_by_an_opaque_piece_percent": 50, "daylight_through_a_10_nm_film_percent": 34, "width_of_hyperbolic_range_eV": 0.0, "absorption_of_a_small_sphere_in_water_um2_per_um3": {"400 to 700 nm": 17, "700 to 1350 nm": 5.2}, "mean_interband_ε2_from_800_to_2500_nm": 24}, "structure": {"cell": {"a": 3.722, "c": 9.061}, "sites": [["Mg", "2a", 0, 0, 0], ["Fe", "2c", 0, 0.5, 0.25], ["Co", "2d", 0, 0.5, 0.75], ["P", "4e", 0, 0, 0.3763]], "relaxed_in": "r²SCAN", "starting_structure": "a calculated one from the Alexandria database"}, "ground_state": {"method": "r²SCAN", "program": "dft", "energy_above_hull_meV_per_atom": 59, "magnetic_order": "none"}, "notes_on_the_results": {"notes": ["The free electrons' plasma energy is 3.60 eV (3.6 across c and 3.7 along c). The mean ε₁ first rises through zero at 0.56 eV, but with an ε₂ of 21 that is too damped to count as a plasmon. The lowest zero that is sharp, or has little loss, is the plasmon at 21.27 eV.", "Up to 8 eV, the mean ε₂ of the transitions between bands has local peaks of 37 at 0.9 eV, 26 at 1.8 eV and 14 at 4.6 eV. It is already over 1 at 0.3 eV, the lowest energy that is looked at, so no onset is given. A clear window, in which it stays under 1 just above the plasmon, is looked for only where the plasmon lies under 5 eV.", "At 633 nm, depending on the polarisation, it reflects 61% across c and 53% along c, a contrast of 7 points by the unrounded values.", "Between 0.5 and 5 eV, a small sphere of it in water absorbs with its most prominent peak at 2.44 eV, where its cross-section for each volume is 22 μm² per μm³ and ε is 1.6 + 5.8i for the polarisation that absorbs most. By 5 eV that cross-section has risen further, to 54. The sphere's plasmon needs ε₁ near −3.5 and a small ε₂.", "From 6.42 eV to 8 eV, the highest that is looked at, ε₁ is negative for one polarisation and positive for another, and that is the widest of several such stretches. But to count as hyperbolic it has to be larger in size than ε₂ in both, and no such range is 0.05 eV wide. Within that stretch it comes nearest at 7.92 eV, where ε is 2.2 + 7.2i across c and −2.0 + 7.8i along c."]}, "run_times": {"this_property": ["r²SCAN single point with independent-particle optics (5 atoms, 972 k-points, 486-point k-mesh for the optics, 58 bands, k·p interpolation between the k-points): 31 s on 4 vCPUs (AMD EPYC)."]}}